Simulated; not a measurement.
{"fragment": "MoO2I2", "formula": "MoO2I2", "covered_by": "I*, 6 in the cell, or 5.4 a nm²", "face": "Mo(321)", "about": "Part of a network of reactions for the thermal atomic layer deposition of Mo on itself. The slab was cut from the crystal at rev-vdW-DF2's lattice (a = 3.149 Å), and is 8.2 Å thick, with its lowest 45% of atoms held. It has narrow (110) terraces, between close-packed steps. In rev-vdW-DF2's tests of this slab with Cl, CO and an adatom, a finer k-mesh than the energies' moved an energy of adsorption by up to 0.02 eV (0.9%), a wider cell (where the site was the same) by 0.010 eV (0.5%), and more held layers by 0.007 eV (0.4%), where the percentages are of those energies' mean size.", "method": "Plane-wave PAW DFT in our DFT code. rev-vdW-DF2 made the structures and vibrations, from starts that learned potentials proposed, and r²SCAN+rVV10, optB88-vdW and RPBE are single points on those structures. optB88-vdW is close kin to rev-vdW-DF2, so their agreement shows little. RPBE has no dispersion, so it binds large fragments too weakly, to the slab and to each other. A star marks what is adsorbed. Energies are electronic, with no zero-point energy unless they say so. PET-MAD ran with D3 dispersion. The slab is Mo66, with its lowest 30 atoms held, in a cell of 1.11 nm² by 25 Å, with a dipole correction. Its k-mesh is 2×2 shifted for structures and 3×3 for energies, which are extrapolated from a Gaussian smearing of 0.2 eV. Each energy had a search for lower electronic states. rev-vdW-DF2's also tested for a magnet, and the other methods have spin only where it found one. In a bond or a structure the slab's atoms are marked (s) and the layer's (l), and z is from the slab's highest atom under the layer alone. Atoms count as bonded within 1.22 times the sum of their covalent radii plus 0.1 Å, and hollows of different stacking aren't told apart. Wavenumbers are with the slab held still, so by the reduced mass the stretch of a bond to one of its atoms is too low, by up to about half where that atom is much the lighter. The layer is held still too, so the stretch of a heavy atom's bond to one of its light atoms can be several times too low. The layer's copies are spectators, and whatever the equation names is added to them. Every structure has that same count, which stay whole on the slab but are arranged anew, and its energy is taken against the layer alone, as its own search arranged it, which needn't be the lowest way. What is added can squeeze the spectators into the rest of a small cell, which can cost more than on a wide face at this coverage. Only a metal atom that is added, bare or in a complex, may bond to spectators, and not if one of its ligands is their like. Any other bond to one counts as another species, and so as another step. Whether such a layer would form, or last at a process's temperature, isn't tested here.", "the_layer_alone_in_rev-vdW-DF2": {"copies_by_their_bonds": {"I to 3 Mo": 3, "I to 2 Mo": 3}}, "known_errors": ["Against 9 binding energies of H, O and small molecules on Ru, Rh and Ir, derived from measurements, the mean absolute error was 0.33 eV (29% of the mean size) in rev-vdW-DF2, 0.49 (43%) in r²SCAN+rVV10, 0.33 (29%) in optB88-vdW and 0.29 (25%) in RPBE. In rev-vdW-DF2, all of them were too strong. RPBE's error is mostly that of NH₃ and two alkanes, which it binds too weakly or not at all. In rev-vdW-DF2, 7 differences between them of over 0.2 eV (0.61 on average) were 25% off, and 100% had the right sign. So rev-vdW-DF2 missed our pass mark (0.2 eV and 25%, with differences under 50% off and 85% right in sign). Trends between faces are barely tested. No measured case had a halogen, a precursor or a large ligand, or was on Mo or a compound.", "In all 26 whole reactions that were checked against tabulated enthalpies (of metal halides, carbonyls and RuO₄), all four methods put the way from the gaseous precursor to the film too far uphill, by a mean 1.6 to 1.9 eV a molecule (47% to 57% of the mean size). Their spread doesn't show this error, and how it's shared among the steps is unknown.", "That check is of clean faces. Among spectators only two values were checked, water's binding among O on Ru and CO's barrier to burning among O on Rh (with 0.44 of a layer, against the measured 0.5), and the mean absolute error was 0.18 eV (20% of the mean size) in rev-vdW-DF2, 0.33 (37%) in r²SCAN+rVV10, 0.18 (21%) in optB88-vdW and 0.27 (30%) in RPBE. These are too few for a pass.", "A lower arrangement may exist. A fragment that is no step's reactant has seldom had such a start.", "Of 161 random states and tops on covered faces, a search twice as long from another seed found one lower by over 0.1 eV for 29 (18%), by 1.12 eV at most, and only a higher one for 25. It found one for 1 of the 2 that had none.", "In 14 random cases with no spin in the narrower cells, VASP's r²SCAN+rVV10 gave the saddles' heights over their two ends within 0.008 eV of this program's on average (1.0% of their mean size), and 0.04 eV at worst."], "search": "The learned potential PET-MAD relaxed 56 starts, and then 32 changes to the lowest. The starts brought the free molecule down onto the layer or into a hole in it, or took its poses from the clean face, so a lower form may lie behind a barrier. One more had DFT's state on the clean face, held while the spectators settled. Some were set aside, as it bonded to a spectator (8 starts); it broke up (1 start). Another learned potential relaxed the lowest again. DFT relaxed 6 of the proposed structures.", "reaction": "MoO2I2(g) → MoO2I2*", "its_energy_eV": {"covered": {"rev-vdW-DF2": -4.1, "r²SCAN+rVV10": -4.62, "optB88-vdW": -3.8, "RPBE": -1.03, "range": "3.59 eV, 106% of their mean size (0.82 eV without RPBE)", "signs": "agree"}, "clean": {"rev-vdW-DF2": -7.06, "r²SCAN+rVV10": -7.81, "optB88-vdW": -6.9, "RPBE": -4.81}}, "rise_from_the_clean_face_eV": {"rev-vdW-DF2": 2.96, "r²SCAN+rVV10": 3.19, "optB88-vdW": 3.1, "RPBE": 3.78, "range": "0.82 eV, 25% of their mean size (0.23 eV without RPBE)", "signs": "agree"}, "entrance": "PET-MAD pressed the molecule through the layer onto the slab and lifted it off in several ways, and DFT relaxed only the highest point of the lowest one or two, with the height of its centre held and springs that keep its bonds from stretching far, which can raise it. A point whose layer then moved by over 0.8 Å is passed over, so the easiest way in may be lower. It lay 4.1 Å from the slab, and at 0.33 eV against the free molecule in rev-vdW-DF2. It was still 1.5 Å above the layer there, so that energy probably comes from bending the molecule or rearranging the layer, which weren't told apart. It may be a real cost of getting ready to bind, or may be the search's. The layer moved by up to 0.4 Å in that relaxation, so a point further in may lie higher.", "in_rev-vdW-DF2": {"bonded": "Mo to 6 Mo; I to 1 Mo; I to 3 Mo; O to 3 Mo; O to 2 Mo", "bonded_on_the_clean_face": "Mo to 6 Mo; I to 1 Mo; I to 3 Mo; O to 3 Mo; O to 2 Mo", "bonds_to_the_slab_Å": {"Mo1–Mo(s)": [2.56, 2.67, 2.78, 2.95, 3.11, 3.17], "I2–Mo(s)": [2.83], "I3–Mo(s)": [2.79, 3.2, 3.24], "O4–Mo(s)": [2.06, 2.16, 2.17], "O5–Mo(s)": [2.04, 2.04]}, "own_bonds_Å": {"Mo1–I2": 2.74, "Mo1–I3": 2.79, "Mo1–O4": 2.14, "Mo1–O5": 1.98}, "bader_charge_e": -1.93, "bader_charges_e": {"Mo1": 0.86, "I2": -0.34, "I3": -0.31, "O4": -1.1, "O5": -1.04}, "work_function_eV": {"the_layer_alone": 4.39, "with_it": 4.5}, "wavenumbers_cm-1": "54 68 85 95 107 122 161 188 210 331 371 396 428 492 556", "to_the_nearest_spectators_Å": ["O5–I(l) 3.08", "I3–I(l) 3.51", "I2–I(l) 3.68"], "structure_Å": "Mo1 0.00 0.00 0.75; I2 -0.74 2.34 1.96; I3 2.46 0.71 1.86; O4 0.81 -1.98 0.55; O5 -1.60 -0.94 1.45; Mo(s) -1.01 0.35 -1.57; Mo(s) 1.06 -1.52 -1.54; Mo(s) -0.01 2.80 -0.74; Mo(s) 2.03 0.98 -0.88; Mo(s) -3.03 -0.34 0.12; Mo(s) -1.15 -2.28 -0.02; Mo(s) 2.96 3.27 0.00; Mo(s) 5.00 1.47 -0.01; Mo(s) 1.01 -4.05 -0.06; I(l) -2.71 -3.79 1.75; I(l) 5.89 0.51 2.58; I(l) -3.92 3.96 1.04"}, "doubts": ["Some of these results are doubtful; see the notes after them."], "notes_on_the_results": {"doubts": ["On PET-MAD 84 of 112 starts of MoO2I2* on the clean face broke up, so it may split as it lands. Its state is only the lowest that stayed whole."]}, "run_times": ["a search for a fragment's layers with the learned potential PET-MAD (78 atoms): 1,413 s on 16 vCPUs (AMD EPYC).", "anneals by molecular dynamics, and relaxations with a learned potential, and not DFT (72 atoms): 88 s on one shared H100.", "relaxations with a learned potential, and not DFT, 2 runs (72 to 77 atoms): 1 s each on one shared H100.", "rev-vdW-DF2 relaxation of a slab in our DFT code, 11 runs (72 to 77 atoms): 81 to 804 s each on 16 vCPUs (AMD EPYC, Intel Xeon).", "rev-vdW-DF2 single point on a slab in our DFT code, with a search for lower electronic states, 6 runs (72 to 77 atoms): 29 to 1,094 s each on 16 vCPUs (AMD EPYC, Intel Xeon).", "a search for a fragment's poses with the learned potential PET-MAD (71 atoms): 1,011 s on 16 vCPUs (AMD EPYC).", "a search for a fragment's poses among spectators with the learned potential PET-MAD (77 atoms): 457 s on 16 vCPUs (AMD EPYC).", "a search for spectators' places around a held fragment with the learned potential PET-MAD (77 atoms): 51 s on 16 vCPUs (AMD EPYC).", "r²SCAN+rVV10 single point on a slab in our DFT code, with a search for lower electronic states, 4 runs (72 to 77 atoms): 235 to 445 s each on 16 vCPUs (AMD EPYC, Intel Xeon).", "optB88-vdW single point on a slab in our DFT code, with a search for lower electronic states, 4 runs (72 to 77 atoms): 56 to 224 s each on 16 vCPUs (AMD EPYC, Intel Xeon).", "RPBE single point on a slab in our DFT code, with a search for lower electronic states, 4 runs (72 to 77 atoms): 70 to 134 s each on 16 vCPUs (AMD EPYC, Intel Xeon).", "rev-vdW-DF2 force constants of an adsorbate by finite differences in our DFT code (77 atoms): 430 s on 16 vCPUs (AMD EPYC).", "rev-vdW-DF2 relaxation with a molecule's height held in our DFT code, with the learned potential PET-MAD choosing the steps, 2 runs (77 atoms): 527 to 566 s each on 16 vCPUs (AMD EPYC)."]}